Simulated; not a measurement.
{"formula": "Ca2SeS", "space_group": "P4/nmm", "property": "band gap", "method": {"name": "HSE06, without phonons or spin–orbit coupling, but for the values that name the coupling", "program": "dft", "known_error": "In our tests on 150 semiconductors to which it gave 1 to 4 eV, HSE06 missed the measured gap by 0.3 eV on average, and was up to about 1 eV too narrow in ionic ones."}, "notes": ["The change that spin–orbit coupling makes to the gap is from HSE06 made self-consistent with it.", "In our tests on 16 gaps under 4 eV, HSE06 with the coupling was 0.2 eV narrower than measured on average, and it can be 1 eV narrower in an ionic crystal."], "values": {"band_gap_eV": 3.11, "gap_type": "direct", "valence_top_at": "Γ", "conduction_bottom_at": "Γ", "least_direct_gap_eV": 3.11, "band_gap_with_spin_orbit_eV": 2.98, "least_direct_gap_with_spin_orbit_eV": 2.98}, "structure": {"origin_choice": 2, "cell": {"a": 4.117, "c": 11.626}, "sites": [["Ca", "2c", 0.25, 0.25, 0.1198], ["Ca", "2c", 0.25, 0.25, 0.6309], ["Se", "2c", 0.25, 0.25, 0.3731], ["S", "2c", 0.25, 0.25, 0.8774]], "relaxed_in": "r²SCAN", "starting_structure": "a calculated one from the Open Quantum Materials Database"}, "ground_state": {"method": "r²SCAN", "program": "dft", "energy_above_hull_meV_per_atom": 11, "band_gap_eV": 2.58, "magnetic_order": "none"}, "run_times": {"this_property": ["HSE06 single point with band energies (8 atoms, 50 k-points, bands at 2 k-points): 17 s on 16 vCPUs (AMD EPYC).", "r²SCAN+SOC single point with band energies (8 atoms, 32 k-points, with a search for the band edges over many further k-points): 11 s on 16 vCPUs (AMD EPYC).", "HSE06+SOC single point (8 atoms, 50 k-points): 54 s on 16 vCPUs (AMD EPYC).", "Together these used 22 vCPU-minutes."]}}